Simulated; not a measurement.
{"subject": "2H-MoS₂ with Sn on 4.17% of the Mo sites (7.7×10²⁰ cm⁻³)", "series": ["Dopants on 4.17% of the Mo sites of 2H-MoS₂ (7.7×10²⁰ cm⁻³)", "Sn on Mo in 2H-MoS₂"], "host": {"name": "2H-MoS₂", "space_group": "P6_3/mmc", "conventional_vectors_ang": {"a": [3.173, 0.0, 0.0], "b": [-1.587, 2.748, 0.0], "c": [0.0, 0.0, 12.436]}, "about": "Its lattice was relaxed beforehand in our DFT code, with r²SCAN+rVV10. It's the bulk layered crystal, and not a monolayer. Where the cell has several layers, only one holds a dopant.", "conduction_edge_at": "0.53 of the way from Γ to K", "valence_edge_at": "Γ"}, "cell": {"about": "One neutral dopant in a periodic cell with the undoped lattice, so the dopants form an ordered array, all of them substitutional, with no pairs, clusters or compensating defects. It doesn't show whether so much can be dissolved, or how much of it would be active in a real sample. In particular, one neutral dopant can't form a negative DX centre by taking another's electron.", "formula": "Mo23S48Sn", "nearest_dopants_apart_ang": 11.0, "vectors_ang": [[0.0, 10.992, 0.0], [-9.52, 5.496, 0.0], [0.0, 0.0, 12.436]]}, "structure": {"method": "r²SCAN+rVV10 in VASP 6.6.1 (our patched build), on a k-mesh of 3×3×3, through Γ, with our own optimiser. PBEsol first relaxed 6 starts with no symmetry in a cell of 72 atoms: the dopant on its site, with its neighbours moved out or in, with a bond broken in either of two ways, and shaken. r²SCAN+rVV10 then relaxed the lowest few there, each with the symmetry that it nearly had, and the best once more with no symmetry and a bond stretched. A form with less symmetry is taken only if it's lower by about 0.03 eV. In r²SCAN+rVV10, a dopant whose valence differs from the replaced atom's began with a moment, and unless one is given lost it, or was lower without it. A hybrid's own relaxation, which wasn't run, might trap a carrier that this leaves free.", "site": "Mo site, beside 6 S", "point_group": "mm2", "keeps_the_site's_symmetry": false, "dopant's_move_ang": 0.03, "bonds_ang": ["S 2.516", "S 2.516", "S 2.516", "S 2.516", "S 2.554", "S 2.554"], "moment_bohr_magnetons": 1.95, "the_replaced_atom's_bonds_ang": ["S 2.405", "S 2.405", "S 2.405", "S 2.405", "S 2.405", "S 2.405"], "atoms_near_the_dopant_ang": ["Sn 0.000 0.000 0.000", "S -1.708 -0.948 1.586", "S -1.708 -0.948 -1.586", "S 1.708 -0.948 1.586", "S 1.708 -0.948 -1.586", "S 0.000 2.007 1.579", "S 0.000 2.007 -1.579", "Mo -1.625 -2.800 0.000", "Mo 1.624 -2.800 0.000", "Mo 3.276 -0.014 0.000", "Mo -3.276 -0.014 0.000", "Mo -1.612 2.890 0.000", "Mo 1.612 2.890 0.000", "S 0.000 -3.632 1.556", "S 0.000 -3.632 -1.556", "S 3.151 1.845 1.541", "S 3.151 1.845 -1.541", "S -3.152 1.845 1.541", "S -3.152 1.845 -1.541"], "other_forms": [{"energy_over_it_eV": 0.03, "site": "Mo site, beside 6 S", "point_group": "-6m2", "keeps_the_site's_symmetry": true, "dopant's_move_ang": 0.0, "bonds_ang": ["S 2.528", "S 2.528", "S 2.528", "S 2.528", "S 2.528", "S 2.528"], "moment_bohr_magnetons": 1.98}], "notes": ["Another site or form lies close, and the other methods might prefer it."]}, "lattice_strain": {"method": "r²SCAN+rVV10 in VASP 6.6.1 (our patched build): the doped cell's stress, less the undoped cell's and corrected for the plane waves' cutoff and the forces left on its atoms, over the host's stiffness. This is the strain that would free the cell, to first order, averaged over the dopant's orientations. It includes the free carriers' own effect. The bands below are at the undoped lattice, and the gap's further change is the undoped host's under this strain, in r²SCAN+rVV10.", "known_error": "Against measured lattices, for 17 dopants in Si, Ge, diamond, GaAs, GaSb and two oxides, the median error in the strain over the dopants' density was 0.25 Å³, or 9%, with every sign right, which passed our check. In those oxides, Nb's in SrTiO₃ was 1% too large, and Sn's in In₂O₃ 37% too small. It has no layered host.", "mean_linear_strain_percent": 0.359, "by_axis_percent": {"across c": 0.698, "along c": -0.321}, "linear_strain_over_the_dopants'_density_ang3": 4.67, "gap's_further_change_eV": -0.03}, "bands": {"method": "Each method is a self-consistent run in VASP 6.6.1 (our patched build) on the structure above, with a Gaussian smearing of 0.08 eV and no spin–orbit coupling. Our own script unfolds its orbitals by projecting them on the host's Bloch states. A doped cell's band edge is where most of the weight of the host's edge state has gone, so the dopant's own states may lie in the gap beyond it. Where the dopant splits degenerate states, an edge or valley is the mean of those that fold onto one k-point of the cell. Changes are from the same cell with no dopant, and an edge's own shift is against the mean potential at the cores of the host's atoms beyond the dopant's neighbours. A share on an atom is that of the weight within all the atoms' spheres. Carriers count as free where over half of their orbital (or 35%, if that gives a whole number of them) lies on the host's few states nearest the edge, or nearly all on its nearest dozen, and the edge itself holds some. Two filled orbitals that share one such state evenly count as one. The plane waves reach 330 eV, with the PAW files Mo_sv, S_GW and Sn_d. Levels are from the doped cell's valence edge, and their ranges are over the k-points that were run. The dopant's own are the states with over a quarter of their weight on it, within the energies that were looked at. For these levels, an edge that isn't well defined is taken as the undoped cell's, aligned by the potential at the cores, or, in a cell with no free carriers or partly filled band, as its lowest empty level, if that is higher.", "known_error": "Which of a dopant's carriers are bound, and its own levels, weren't checked against measurements, and one dopant in a cell can't be a mixture of charge states. Mo on 6.25% of In₂O₃'s In sites has no free electrons here in HSE06, though measured Mo-doped films have 2 to 5×10²⁰ cm⁻³. In our tests on F in ZnO and Al in Si, a cutoff of 620 eV with finer grids moved the meta-GGAs' change of gap, Fermi level and mass by at most 1%. For Al in 54 atoms of Si, a finer k-mesh moved HSE06's by 3%, 1% and under 1%. The array's shape matters. For 147 dopants in two shapes of cell, scaled to one concentration, r²SCAN's change of gap differed by a median of 0.012 eV (28% of it), and for one in ten by over 0.04 eV, or more than its own size. ", "HSE06, a screened hybrid": {"k_mesh": "2×2×2, shifted off Γ", "spin": "It was started with a moment, and the array's moments are all parallel. An edge's level is the two spins' mean.", "outcome": "It gives no free carriers.", "moment_bohr_magnetons": {"cell": 2.0, "in_the_dopant's_sphere": 0.04, "in_its_neighbours'": 0.03}, "undoped_gap_eV": 1.489, "conduction_edge": {"shift_eV": -0.011, "weight_kept_percent": 83, "on_the_dopant_percent": 1.1, "split_in_the_majority_spin_between": [{"shift_eV": -0.446, "weight_percent": 9}, {"shift_eV": -0.174, "weight_percent": 11}, {"shift_eV": -0.132, "weight_percent": 12}, {"shift_eV": -0.056, "weight_percent": 14}, {"shift_eV": -0.001, "weight_percent": 16}, {"shift_eV": 0.135, "weight_percent": 21}], "minority_spin_over_majority_eV": 0.1}, "valence_edge": {"note": "It isn't well defined, since the dopant spreads its weight over levels that lie well apart.", "split_in_the_minority_spin_between": [{"shift_eV": -0.398, "weight_percent": 20}, {"shift_eV": -0.108, "weight_percent": 51}, {"shift_eV": 0.393, "weight_percent": 19}]}, "gap_between_the_cell's_filled_and_empty_bands_at_the_k_points_run_eV": 0.497, "next_valleys": [{"band": "conduction", "at": "K", "from_the_edge_when_undoped_eV": 0.001, "change_eV": null}], "valence_band_at_the_level_that_one_hole_for_each_dopant_would_reach": {"slope_over_the_undoped_band's": 0.79, "at_each_pair_of_k_points": [0.78, 0.79], "with_only_the_seven_nearest_put_down_to_the_array": 0.74, "with_the_array's_own_slowing": 0.66, "weight_kept_percent": 65, "on_the_dopant_percent": 0.6, "mostly_in_its_shell": "d", "on_the_replaced_atom_when_undoped_percent": 2.9}, "impurity_bands_in_the_gap": [{"spin": "minority", "range_at_its_few_k_points_eV": [0.39, 0.75], "on_the_dopant_percent": 3, "on_its_neighbours_percent": 7, "can_hold_electrons": 2}, {"spin": "majority", "range_at_its_few_k_points_eV": [1.03, 1.42], "on_the_dopant_percent": 0, "on_its_neighbours_percent": 3, "can_hold_electrons": 1}], "energies_looked_at_eV": [-1.3, 2.6], "notes": ["Its k-mesh is too coarse to give a wide band's mean level or filling, and may part one such band into several entries."]}, "r²SCAN, a meta-GGA": {"k_mesh": "3×3×3, through Γ", "spin": "It was started with a moment, and the array's moments are all parallel. An edge's level is the two spins' mean.", "outcome": "The dopant mixes so strongly with the host's valence band that its holes are neither clearly free nor clearly bound, so they are given no number, Fermi level or mass.", "moment_bohr_magnetons": {"cell": 1.95, "in_the_dopant's_sphere": 0.03, "in_its_neighbours'": 0.06}, "undoped_gap_eV": 1.03, "conduction_edge": {"shift_eV": 0.003, "weight_kept_percent": 84, "on_the_dopant_percent": 1.3, "split_in_the_majority_spin_between": [{"shift_eV": -0.297, "weight_percent": 11}, {"shift_eV": -0.145, "weight_percent": 13}, {"shift_eV": -0.086, "weight_percent": 11}, {"shift_eV": -0.036, "weight_percent": 17}, {"shift_eV": 0.025, "weight_percent": 10}, {"shift_eV": 0.137, "weight_percent": 21}], "minority_spin_over_majority_eV": 0.093}, "valence_edge": {"note": "It isn't well defined, since the dopant spreads its weight over levels that lie well apart.", "split_in_the_minority_spin_between": [{"shift_eV": -0.457, "weight_percent": 14}, {"shift_eV": -0.139, "weight_percent": 18}, {"shift_eV": 0.018, "weight_percent": 57}]}, "gap_between_the_cell's_filled_and_empty_bands_at_the_k_points_run_eV": 0.101, "next_valleys": [{"band": "conduction", "at": "K", "from_the_edge_when_undoped_eV": 0.064, "change_eV": 0.053}], "impurity_bands_in_the_gap": [{"spin": "minority", "mean_eV": 0.19, "range_eV": [0.09, 0.25], "filled_percent": 0, "on_the_dopant_percent": 4, "on_its_neighbours_percent": 5, "can_hold_electrons": 1}], "energies_looked_at_eV": [-1.3, 2.1]}, "TASK, a meta-GGA made for band gaps": {"k_mesh": "3×3×3, through Γ", "spin": "It was started with a moment, and the array's moments are all parallel. An edge's level is the two spins' mean.", "outcome": "The dopant mixes so strongly with the host's valence band that its holes are neither clearly free nor clearly bound, so they are given no number, Fermi level or mass.", "moment_bohr_magnetons": {"cell": 1.99, "in_the_dopant's_sphere": 0.04, "in_its_neighbours'": 0.0}, "undoped_gap_eV": 1.226, "conduction_edge": {"shift_eV": 0.003, "weight_kept_percent": 87, "on_the_dopant_percent": 1.3, "split_in_the_majority_spin_between": [{"shift_eV": -0.411, "weight_percent": 7}, {"shift_eV": -0.203, "weight_percent": 12}, {"shift_eV": -0.124, "weight_percent": 18}, {"shift_eV": -0.007, "weight_percent": 22}, {"shift_eV": 0.115, "weight_percent": 23}, {"shift_eV": 0.371, "weight_percent": 7}], "minority_spin_over_majority_eV": 0.086}, "valence_edge": {"note": "It isn't well defined, since the dopant spreads its weight over levels that lie well apart.", "split_in_the_minority_spin_between": [{"shift_eV": -0.438, "weight_percent": 15}, {"shift_eV": -0.125, "weight_percent": 30}, {"shift_eV": 0.071, "weight_percent": 44}]}, "gap_between_the_cell's_filled_and_empty_bands_at_the_k_points_run_eV": 0.161, "next_valleys": [{"band": "conduction", "at": "K", "from_the_edge_when_undoped_eV": -0.072, "change_eV": 0.054}], "impurity_bands_in_the_gap": [{"spin": "minority", "mean_eV": 0.18, "range_eV": [0.04, 0.35], "filled_percent": 1, "on_the_dopant_percent": 3, "on_its_neighbours_percent": 7, "can_hold_electrons": 2}, {"spin": "majority", "mean_eV": 1.03, "range_eV": [0.8, 1.12], "filled_percent": 0, "on_the_dopant_percent": 0, "on_its_neighbours_percent": 4, "can_hold_electrons": 1}], "energies_looked_at_eV": [-1.3, 2.2], "notes": ["In this method the undoped conduction band has another state 0.07 eV further into the gap than the edge that is followed, and so a narrower gap than is given."]}, "LAK, a meta-GGA made for gaps and bonding": {"k_mesh": "3×3×3, through Γ", "spin": "It was started with a moment, and the array's moments are all parallel. An edge's level is the two spins' mean.", "outcome": "It gives no free carriers.", "moment_bohr_magnetons": {"cell": 1.99, "in_the_dopant's_sphere": 0.03, "in_its_neighbours'": 0.04}, "undoped_gap_eV": 1.08, "conduction_edge": {"shift_eV": -0.008, "weight_kept_percent": 83, "on_the_dopant_percent": 0.9, "split_in_the_majority_spin_between": [{"shift_eV": -0.386, "weight_percent": 9}, {"shift_eV": -0.125, "weight_percent": 23}, {"shift_eV": -0.058, "weight_percent": 13}, {"shift_eV": -0.001, "weight_percent": 15}, {"shift_eV": 0.121, "weight_percent": 22}], "minority_spin_over_majority_eV": 0.094}, "valence_edge": {"note": "It isn't well defined, since the dopant spreads its weight over levels that lie well apart.", "split_in_the_minority_spin_between": [{"shift_eV": -0.419, "weight_percent": 17}, {"shift_eV": -0.147, "weight_percent": 28}, {"shift_eV": 0.121, "weight_percent": 44}]}, "gap_between_the_cell's_filled_and_empty_bands_at_the_k_points_run_eV": 0.21, "next_valleys": [{"band": "conduction", "at": "K", "from_the_edge_when_undoped_eV": 0.039, "change_eV": 0.058}], "impurity_bands_in_the_gap": [{"spin": "minority", "mean_eV": 0.2, "range_eV": [0.08, 0.36], "filled_percent": 0, "on_the_dopant_percent": 3, "on_its_neighbours_percent": 7, "can_hold_electrons": 2}, {"spin": "majority", "mean_eV": 0.93, "range_eV": [0.68, 1.04], "filled_percent": 0, "on_the_dopant_percent": 0, "on_its_neighbours_percent": 4, "can_hold_electrons": 1}], "energies_looked_at_eV": [-1.3, 2.1]}, "agreement": "The methods that give one agree on the number of free carriers."}, "run_times": ["PBEsol relaxation of a doped cell in VASP, 6 runs (72 atoms): 627 to 1,386 s each on 8 vCPUs (AMD EPYC).", "r²SCAN+rVV10 relaxation of a doped cell in VASP, 4 runs (72 atoms): 599 to 3,073 s each on 32 vCPUs (AMD EPYC).", "r²SCAN bands of the doped cell in VASP (72 atoms): 1,507 s on 32 vCPUs (Intel Xeon).", "r²SCAN bands of the undoped cell in VASP (72 atoms): 564 s on 32 vCPUs (AMD EPYC).", "TASK bands of the doped cell in VASP (72 atoms): 1,133 s on 32 vCPUs (Intel Xeon).", "TASK bands of the undoped cell in VASP (72 atoms): 362 s on 32 vCPUs (Intel Xeon).", "LAK bands of the doped cell in VASP (72 atoms): 1,060 s on 32 vCPUs (AMD EPYC).", "LAK bands of the undoped cell in VASP (72 atoms): 419 s on 32 vCPUs (AMD EPYC).", "HSE06 bands of the doped cell in VASP (72 atoms): 19,634 s on 32 vCPUs (Intel Xeon).", "HSE06 bands of the undoped cell in VASP (72 atoms): 6,983 s on 32 vCPUs (AMD EPYC).", "r²SCAN+rVV10 stress of the doped cell in VASP (72 atoms): 1,836 s on 32 vCPUs (AMD EPYC).", "r²SCAN+rVV10 stress of the undoped cell in VASP (72 atoms): 716 s on 32 vCPUs (Intel Xeon)."]}